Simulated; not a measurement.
{"formula": "SrAg3Au", "space_group": "Cmcm", "property": "orbital make-up of the electronic states", "method": {"name": "r²SCAN, with Löwdin's projections of the states", "program": "our DFT code", "known_error": "In our tests on 61 crystals, our DFT code and VASP agreed within 0.05 eV on a centre and 1 point on a share nine times in ten, but another choice of orbitals often changes a share by 10 to 60% of itself, and typically moves a centre by 0.1 eV, or by 0.3 for an early metal's d and 0.7 for a metal's p."}, "notes": ["Our DFT code projects the states on free atoms' orbitals, made orthogonal by Löwdin's method, and our own script averages over energy, so counts and shares are approximate.", "A shell's centre is the mean energy of the middle 80% of its filled states, over all its element's atoms, and its marks are the means around their 10% and 90% points. Its count includes its share of the bonds, so a formally empty shell has one too.", "Energies are from the Fermi level, and states are counted down to −12 eV. A shell may have gaps between its marks, so its centre is a mean and needn't be a level. Weight in a distant band can pull a mark far out, and the centre too.", "Densities of states are of both spins, and are converged to about 5%, except beside narrow peaks and in dips. Those at the Fermi level are averaged over about 0.1 eV, so beside a steep edge they take in its tail.", "The empty d shell of Sr is projected on for the shares, and not for the counts.", "The d shell of Sr is wide enough to take in part of the neighbours' states, so its weight at the Fermi level can be too high.", "These states are calculated without spin–orbit coupling, which would split Au 5d."], "caution": "Some of these results are doubtful; see the notes after them.", "values": {"filled_shells": {"Ag 4d": {"electrons_per_atom": 9.9, "centre_eV": -4.81, "lower_mark_eV": -5.9, "upper_mark_eV": -3.5}, "Au 5d": {"electrons_per_atom": 9.8, "centre_eV": -4.6, "lower_mark_eV": -5.9, "upper_mark_eV": -3.4}}, "states_at_the_fermi_level_per_eV_per_atom": 0.4, "mean_states_per_eV_per_atom_in_ranges_from_the_fermi_level": {"−1.5 to 0 eV": 0.26, "−0.3 to 0 eV": 0.3, "0 to 0.3 eV": 0.43, "0 to 1.5 eV": 0.43}, "shares_at_the_fermi_level_percent": {"Sr 4d": 29, "Ag 4d": 8, "Au 5d": 3, "the rest": 61}, "states_at_the_fermi_level_per_eV_per_atom_of_its_element": {"Sr 4d": 0.58, "Ag 4d": 0.051, "Au 5d": 0.059}}, "structure": {"cell": {"a": 6.028, "b": 12.649, "c": 5.994}, "sites": [["Sr", "4c", 0, 0.2468, 0.25], ["Ag", "4c", 0, 0.863, 0.25], ["Ag", "8e", 0.2571, 0, 0], ["Au", "4c", 0, 0.6497, 0.25]], "relaxed_in": "r²SCAN", "starting_structure": "a calculated one from the Alexandria database"}, "ground_state": {"method": "r²SCAN", "program": "our DFT code", "energy_above_hull_meV_per_atom": 61, "magnetic_order": "none"}, "notes_on_the_results": {"notes": ["Within 1.5 eV of the Fermi level the density of states, per eV and atom and averaged over about 0.1 eV, is highest (0.47) at +1.25 eV. Within 1.5 eV of the Fermi level it is lowest (0.21) at −1.35 eV.", "The rest of the states lies in shells that aren't named, such as most elements' outer s, or in no orbital, as between the atoms. At the Fermi level it is so large that the named shells are a poor description. Most metals' empty p shells aren't projected on, so their neighbours' counts and shares take in part of that weight."]}, "run_times": {"this_property": ["Our DFT code, r²SCAN single point with density of states, 2 runs (10 atoms, 294 k-points, 1,584-point k-mesh for the density of states): 46 to 56 s each on 16 vCPUs (Intel Xeon).", "Of these, the runs added for the analysis of the shells (methods run: r²SCAN) used 15 vCPU-minutes.", "Of these, the runs added for the analysis of the Fermi level (methods run: r²SCAN) used 12 vCPU-minutes.", "A calculation may also rest on runs that weren't added for it."]}}